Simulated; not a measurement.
{"formula": "Ta4RuRh5", "space_group": "P-1", "property": "orbital make-up of the electronic states", "method": {"name": "r²SCAN, with Löwdin's projections of the states", "program": "our DFT code", "known_error": "In our tests on 61 crystals, our DFT code and VASP agreed within 0.05 eV on a centre and 1 point on a share nine times in ten, but another choice of orbitals often changes a share by 10 to 60% of itself, and typically moves a centre by 0.1 eV, or by 0.3 for an early metal's d and 0.7 for a metal's p."}, "notes": ["Our DFT code projects the states on free atoms' orbitals, made orthogonal by Löwdin's method, and our own script averages over energy, so counts and shares are approximate.", "A shell's centre is the mean energy of the middle 80% of its filled states, over all its element's atoms, and its marks are the means around their 10% and 90% points. Its count includes its share of the bonds, so a formally empty shell has one too.", "Energies are from the Fermi level, and states are counted down to −12 eV, or −17 for Ta 5d. A shell may have gaps between its marks, so its centre is a mean and needn't be a level. Weight in a distant band can pull a mark far out, and the centre too.", "Densities of states are of both spins, and are converged to about 5%, except beside narrow peaks and in dips. Those at the Fermi level are averaged over about 0.1 eV, so beside a steep edge they take in its tail.", "The rest of the states lies in shells that aren't named, such as most elements' outer s, or in no orbital, as between the atoms. Most metals' empty p shells aren't projected on, so their neighbours' counts and shares take in part of that weight.", "These states are calculated without spin–orbit coupling, which would split Ta 5d."], "structure": {"cell": {"a": 4.722, "b": 5.543, "c": 6.395, "alpha": 75.57, "beta": 73.67, "gamma": 77.04}, "sites": [["Ta", "2i", 0.1902, 0.3109, 0.6329], ["Ta", "2i", 0.3623, 0.1282, 0.1902], ["Ru", "1a", 0, 0, 0], ["Rh", "1c", 0, 0.5, 0], ["Rh", "2i", 0.2261, 0.8175, 0.5896], ["Rh", "2i", 0.3922, 0.5962, 0.211]], "relaxed_in": "r²SCAN", "starting_structure": "a calculated one from the Alexandria database"}, "values": {"filled_shells": {"Ta 5d": {"electrons_per_atom": 3.8, "centre_eV": -3.22, "lower_mark_eV": -5.5, "upper_mark_eV": -0.7}, "Ru 4d": {"electrons_per_atom": 7.3, "centre_eV": -2.97, "lower_mark_eV": -5.2, "upper_mark_eV": -1.1}, "Rh 4d": {"electrons_per_atom": 8.2, "centre_eV": -3.29, "lower_mark_eV": -5.3, "upper_mark_eV": -1.3}}, "states_at_the_fermi_level_per_eV_per_atom": 0.72, "mean_states_per_eV_per_atom_in_ranges_from_the_fermi_level": {"−1.5 to 0 eV": 0.72, "−0.3 to 0 eV": 0.63, "0 to 0.3 eV": 0.7, "0 to 1.5 eV": 0.77}, "shares_at_the_fermi_level_percent": {"Ta 5d": 51, "Rh 4d": 34, "Ru 4d": 6, "the rest": 10}, "states_at_the_fermi_level_per_eV_per_atom_of_its_element": {"Ta 5d": 0.91, "Ru 4d": 0.42, "Rh 4d": 0.49}}, "ground_state": {"method": "r²SCAN", "program": "our DFT code", "energy_above_hull_meV_per_atom": 46, "magnetic_order": "none"}, "notes_on_the_results": {"notes": ["Within 1.5 eV of the Fermi level the density of states, per eV and atom and averaged over about 0.1 eV, is highest (1.08) at the lower end of that range. Within 1.5 eV of the Fermi level it is lowest (0.52) at −0.40 eV."]}, "run_times": {"this_property": ["Our DFT code, r²SCAN single point with density of states (10 atoms, 336 k-points, 2,145-point k-mesh for the density of states): 82 s on 16 vCPUs (AMD EPYC)."]}}